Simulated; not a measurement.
{"formula": "FeSi2", "space_group": "Cmce", "property": "relaxed structure and ground state", "method": {"name": "PBE+D3", "program": "dft", "in_general": "The crystal is relaxed with density functional theory in a plane-wave PAW code, using PBE+D3, with spin. That is PBE, a GGA functional, with the D3(BJ) correction for dispersion forces. DFT starts from a learned potential's guess (PET-MAD or PET-OMat) where that lies near the starting structure, and from the starting structure too where the guess goes far. A few collinear magnetic orders are tried wherever a moment survives, and the relaxation keeps the starting symmetry unless such an order lowers it. All this is at 0 K, for perfectly ordered crystals, without zero-point energy, spin–orbit coupling or a Hubbard U."}, "structure": {"cell": {"a": 9.752, "b": 7.699, "c": 7.737}, "sites": [["Fe", "8d", 0.2155, 0, 0], ["Fe", "8f", 0, 0.1914, 0.1864], ["Si", "16g", 0.1265, 0.0457, 0.7261], ["Si", "16g", 0.1285, 0.2258, 0.4489]], "relaxed_in": "PBE+D3", "starting_structure": "a measured one from the Crystallography Open Database", "before_relaxation": {"space_group": "Cmce", "cell": {"a": 9.863, "b": 7.791, "c": 7.833}, "sites": [["Fe", "8d", 0.2146, 0, 0], ["Fe", "8f", 0, 0.1914, 0.1851], ["Si", "16g", 0.1273, 0.045, 0.7261], ["Si", "16g", 0.1282, 0.2254, 0.4488]]}}, "values": {"volume_Å3_per_atom": 12.1, "density_g_per_cm3": 5.12, "formation_energy_eV_per_atom": -0.56, "band_gap_eV": 0.79, "least_direct_gap_eV": 0.86, "magnetic_order": "none"}, "measured": ["Measured at an unlisted temperature: a = 9.863 Å, b = 7.791 Å and c = 7.833 Å (Dusausoy et al., Acta Crystallographica B 27, 1209, 1971; COD 2106045). The relaxed volume is 3.5% smaller. In the measured cell, the relaxed fractional coordinates put every atom within 0.01 Å of its measured place."], "notes_on_the_results": {"notes": ["Relaxed FeSi₂: space group Cmce, 24 atoms in the primitive cell, 12.10 Å³ per atom, 5.12 g/cm³", "Neighbours: Fe1 has 8 Si at 2.31 to 2.36 Å and 2 Fe at 2.94 Å. Fe2 has 8 Si (4 at 2.31, 2 at 2.39 and 2 at 2.40 Å) and 2 Fe at 2.94 Å. Si1 has 4 Fe at 2.31 to 2.39 Å and 5 Si at 2.44 to 2.55 Å. Si2 has 4 Fe (2 at 2.31, 1 at 2.34 and 1 at 2.40 Å) and 5 Si at 2.46 to 2.55 Å.", "Formation energy: −0.560 eV per atom, from ferromagnetic bcc Fe (space group Im-3m) and Si (space group Fd-3m).", "Magnetism: no moments survive from a start with parallel spins.", "Band gap (PBE+D3): 0.79 eV, indirect, from the zone-boundary point k = (1, 0, 0) to a point near k = (0, 0, 0.3). The least direct gap is 0.86 eV, at a point near k = (0, 0, 0.3). Here k is in the reciprocal axes of the conventional cell."]}, "run_times": {"this_calculation": ["PBE+D3 single point, 2 runs (24 atoms): 12 s (36 k-points, spin-polarised) and 13 s (128 k-points) on 4 vCPUs (AMD EPYC).", "PBE+D3 relaxation (24 atoms, 60 k-points, 6 steps): 7 s on 16 vCPUs (AMD EPYC).", "PBE+D3 single point with band energies (24 atoms, 72 k-points, bands at 102 k-points): 21 s on 16 vCPUs (Intel Xeon).", "PBE+D3 single point with band energies (24 atoms, 72 k-points, bands at 12 k-points): 15 s on 4 vCPUs (AMD EPYC).", "s-dftd3, D3 dispersion energies at several volumes (24 atoms): 1 s on 4 vCPUs (AMD EPYC).", "Together these used 10 vCPU-minutes."]}}